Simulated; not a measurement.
{"formula": "Cu2Au3Zn", "space_group": "Cmmm", "property": "Bader charges", "method": {"name": "r²SCAN, with Bader's analysis of the density", "program": "our DFT code", "known_error": "In our tests on over 100 crystals, our DFT code's and VASP's mean charges of an element differed by 0.01 e in the median, and by about 0.3 e at most, in perchlorates, where our DFT code's match a calculation with all the electrons."}, "notes": ["A Bader charge is not an oxidation state: in a salt it's usually smaller, and in an alloy it also counts how the atoms share the space.", "Our own script averages the atoms' charges, and gives any maximum of the density on a bond between two like atoms of a non-metal or metalloid to those atoms.", "Electrons between the atoms, as in an electride, count as an atom's unless the density has a maximum there.", "The values leave out spin–orbit coupling."], "values": {"mean_charges_e": {"Cu": 0.36, "Au": -0.46, "Zn": 0.65}, "mean_basin_volumes_Å3": {"Cu": 11.0, "Au": 18.7, "Zn": 10.9}}, "structure": {"cell": {"a": 4.256, "b": 12.784, "c": 6.55}, "sites": [["Cu", "2a", 0, 0, 0], ["Cu", "2d", 0, 0, 0.5], ["Cu", "4i", 0, 0.3321, 0], ["Au", "4l", 0, 0.5, 0.2432], ["Au", "8n", 0, 0.1666, 0.2485], ["Zn", "4j", 0, 0.3375, 0.5]], "relaxed_in": "r²SCAN", "starting_structure": "a calculated one from the Alexandria database"}, "ground_state": {"method": "r²SCAN", "program": "our DFT code", "energy_above_hull_meV_per_atom": 4, "magnetic_order": "none"}, "run_times": {"this_property": ["Our DFT code, r²SCAN single point with Bader charges (12 atoms, 480 k-points): 68 s on 4 vCPUs (AMD EPYC)."]}}